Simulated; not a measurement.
{"formula": "Tb3Ag3Ga8", "space_group": "Immm", "property": "plasma frequency and Fermi velocity", "method": {"name": "r²SCAN", "program": "Our DFT code and BoltzTraP2 26.3.1", "known_error": "In our tests on 28 metals, its plasma frequencies missed the measured ones by 13% in the median and were mostly too high, most of all in the magnets Fe and FeSn, at 1.7 and 2.6 times the measured."}, "notes": ["BoltzTraP2 interpolated the bands from 2392 irreducible k-points. The sums over the Fermi surface are at 300 K, without spin–orbit coupling. The plasma frequency is Drude's, unscreened. All electrons are taken to have one mean free path λ, which isn't calculated. Correlations that make electrons heavier are left out.", "The remaining notes are on the crystal's structure and ground state.", "Tb is calculated as trivalent, with its 4f electrons held in the core, so their moment and levels are left out. Its PAW file is pslibrary's, regenerated with an added f projector that was set by agreement with VASP."], "values": {"plasma_frequency_eV": 2.97, "rms_fermi_velocity_1e5_m_per_s": 5.75, "resistivity_times_mean_free_path_1e-16_ohm_m2": 34.3, "lowest_plasma_frequency_eV": 2.31, "highest_plasma_frequency_eV": 3.33, "resistivity_times_mean_free_path_along_best_axis_1e-16_ohm_m2": 29.0, "resistivity_times_mean_free_path_along_worst_axis_1e-16_ohm_m2": 48.9}, "structure": {"cell": {"a": 4.284, "b": 9.491, "c": 12.932}, "sites": [["Tb", "2a", 0, 0, 0], ["Tb", "4i", 0, 0, 0.3012], ["Ag", "2d", 0.5, 0, 0.5], ["Ag", "4h", 0, 0.1974, 0.5], ["Ga", "8l", 0, 0.2806, 0.1432], ["Ga", "8l", 0, 0.369, 0.3407]], "relaxed_in": "r²SCAN", "starting_structure": "a calculated one from the Materials Project"}, "ground_state": {"method": "r²SCAN", "program": "our DFT code", "energy_above_hull_meV_per_atom": 0, "magnetic_order_without_4f_moments": "none"}, "notes_on_the_results": {"notes": ["The plasma frequency is 3.33 eV along a, 3.17 along c and 2.31 along b, with a root mean square of 2.97. On their own k-mesh, these sums have 0.19 states per eV and atom at the Fermi level.", "The resistivity times λ is 29.0 × 10⁻¹⁶ Ω m² along a, 30.7 along c and 48.9 along b, with a harmonic mean of 34.3."]}, "run_times": {"this_property": ["Our DFT code, r²SCAN single point with band energies, 10 runs (14 atoms, 189 k-points): from 16 s (bands at 54 k-points) to 2.6 min (bands at 1,196 k-points) on 16 vCPUs, summing to 7.4 min.", "BoltzTraP2, band interpolation and Boltzmann transport, 5 runs (14 atoms, 5 bands): from 2 s (54 irreducible k-points) to 30 s (2,392 irreducible k-points) on 4 vCPUs (Intel Xeon), summing to 46 s.", "Together these used 2.0 vCPU-hours."]}}